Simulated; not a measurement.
{"formula": "La2ZnSe4", "space_group": "Fd-3m", "property": "electric field gradients and quadrupole couplings", "method": {"name": "r²SCAN+rVV10", "program": "dft", "known_error": "In our tests on 74 crystals, 83 quadrupole couplings of various elements lay typically 10% from the measured ones, and within 25% four times in five, though small ones can be far off."}, "notes": ["The gradients are for atoms at rest. Vzz is the tensor's principal value of largest size. A coupling is the size of eQVzz/h, for the isotope's tabulated quadrupole moment Q (Stone, IAEA, INDC(NDS)-0833, 2021)."], "caution": "The crystal's structure or ground state is in some doubt; see the notes after the results.", "values": {"sites": {"La": {"Vzz_1e21_V_per_m2": 5.76, "asymmetry": 0.0, "Vzz_axis": "along ⟨111⟩", "isotope": "139La", "quadrupole_coupling_size_MHz": 28.7, "highest_NQR_line_MHz": 6.15}, "Zn": {"Vzz_1e21_V_per_m2": 0.0}, "Se": {"Vzz_1e21_V_per_m2": 15.9, "asymmetry": 0.0}}}, "structure": {"origin_choice": 2, "cell": {"a": 11.884}, "sites": [["La", "16c", 0, 0, 0], ["Zn", "8b", 0.375, 0.375, 0.375], ["Se", "32e", 0.2525, 0.2525, 0.2525]], "relaxed_in": "r²SCAN+rVV10", "starting_structure": "a guess, made by putting other elements into a known structure and scaling its cell"}, "ground_state": {"method": "r²SCAN+rVV10", "program": "dft", "energy_above_hull_meV_per_atom": 192, "magnetic_order": "none"}, "notes_on_the_results": {"notes": ["Among the atoms of La, Vzz lies along 4 different directions.", "The remaining notes are on the crystal's structure and ground state.", "At its size, the gap in r²SCAN+rVV10 is typically 20 to 40% too narrow, by our tests, and can be under half the real one."]}, "run_times": {"this_property": ["r²SCAN+rVV10 single point with electric field gradients (14 atoms, 5×5×5 k-mesh): 29 s on 4 vCPUs (AMD EPYC)."]}}